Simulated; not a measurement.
{"formula": "BaSr2Mn2Si4O14", "space_group": "C2", "property": "surface energy and band edges", "of": {"face": "(1 1 0)", "terminations": ["O, with Mn at 0.30 Å beneath it as cut", "O, with O at 0.16 Å and Si at 0.26 Å beneath it as cut"]}, "method": {"name": "r²SCAN+U (U = 1.7 eV on Mn) on a slab", "program": "dft"}, "notes": ["The cut breaks 11.7 Sr–O (2.44 to 2.74 Å), 4.7 Ba–O (3.02 Å), 4.7 Mn–O (2.14 Å) and 2.3 Si–O (1.68 Å) bonds per nm², for the two new faces together.", "The slab's two sides differ, so its energy and stress are their means, and any pair of numbers is in the order of the terminations.", "With a U, the d or f electrons at a face may have several states, and no other was sought.", "The slab is bare and stoichiometric. A learned potential (PET-OMat) chose its cut.", "The remaining notes are on the crystal's structure and ground state.", "In our tests on oxides, the gap in r²SCAN with a U missed measured ones by 0.5 eV on average, and was about as often too wide as too narrow.", "r²SCAN+U can choose the wrong magnetic order, or give one to a crystal that really has none."], "caution": "Some of these results are doubtful; see the notes after them.", "values": {"mean_surface_energy_J_per_m2": null, "ionisation_energy_eV": null, "electron_affinity_eV": null}, "structure": {"cell": {"a": 14.665, "b": 7.789, "c": 5.165, "beta": 93.33}, "sites": [["Ba", "2a", 0, 0.0032, 0], ["Sr", "4c", 0.2039, 0.3246, 0.9814], ["Mn", "2a", 0, 0.53, 0], ["Mn", "2b", 0, 0.3366, 0.5], ["Si", "4c", 0.1309, 0.6532, 0.462], ["Si", "4c", 0.1742, 0.0303, 0.5141], ["O", "4c", 0.0599, 0.3533, 0.1929], ["O", "4c", 0.0621, 0.7055, 0.221], ["O", "4c", 0.0966, 0.146, 0.6347], ["O", "4c", 0.099, 0.5141, 0.6688], ["O", "4c", 0.1623, 0.8306, 0.6236], ["O", "4c", 0.184, 0.0348, 0.2088], ["O", "4c", 0.2272, 0.5886, 0.3301]], "relaxed_in": "r²SCAN+U (U = 1.7 eV on Mn)", "starting_structure": "a measured one from the Crystallography Open Database", "slab": {"atoms": 69, "thickness_A": 20.6, "surface_cell": {"a": 5.17, "b": 8.3, "gamma": 92.9}}}, "ground_state": {"method": "r²SCAN+U", "program": "dft", "energy_above_hull_meV_per_atom": 0, "magnetic_order": "ferromagnetic", "kind_of_order_is_decided_in_this_method": false}, "notes_on_the_results": {"notes": ["As cut, the slab has an electric field inside, from a polar cut or from charge that passes between its sides, and it wasn't relaxed. Another termination of this face needn't have one. Such a field tilts a slab's levels, and makes its energy depend on its thickness. So its figures are unreliable, and none is given as a value.", "The remaining notes are on the crystal's structure and ground state.", "The magnetic order is undecided, since the lowest states are too close to rank with confidence."], "on_the_method": {"known_error": "None applies, since it gives no value."}}, "run_times": {"this_property": ["The learned potential PET-OMat, first guess at the structure, which DFT may not use (23 atoms): 11 s on 4 vCPUs (AMD EPYC).", "The learned potential PET-OMat, screening and relaxations of candidate slabs, 6 runs: from 85 s (at most 96 atoms, 1 face) to 10 min (at most 96 atoms, 12 faces) on 16 vCPUs, summing to 38 min.", "r²SCAN+U single point, 34 runs (spin-polarised): from 16 s (23 atoms, 48 k-points) to 17 min (115 atoms, 44 k-points, cell with vacuum) on 16 vCPUs (AMD EPYC), summing to 2.8 h.", "r²SCAN+U single point, 6 runs (spin-polarised, cell with vacuum): from 12 min (115 atoms, 44 k-points) to 62 min (138 atoms, 44 k-points) on 32 vCPUs, summing to 2.4 h.", "r²SCAN+U relaxation in a fixed cell, 13 runs (spin-polarised): from 43 s (23 atoms, 56 k-points, 6 steps) to 18 min (115 atoms, 21 k-points, cell with vacuum, 8 steps) on 16 vCPUs (AMD EPYC), summing to 86 min.", "HSE06 single point with band energies (23 atoms, 30 k-points, bands at 3 k-points, spin-polarised): 90 s on 16 vCPUs (AMD EPYC).", "r²SCAN+U single point with band energies (23 atoms, 30 k-points, bands at 1 k-point, spin-polarised): 35 s on 4 vCPUs (AMD EPYC).", "r²SCAN+U single point with band energies, 2 runs (138 atoms, spin-polarised, cell with vacuum): 10 min (9 k-points, bands at 14 k-points) and 14 min (12 k-points, bands at 22 k-points) on 16 vCPUs (AMD EPYC).", "HSE06 single point, 2 runs (spin-polarised, cell with vacuum): 2.1 h (92 atoms, 4 k-points) and 3.0 h (69 atoms, 8 k-points) on 32 vCPUs (AMD EPYC).", "HSE06 single point, unfinished (92 atoms, 8 k-points, spin-polarised, cell with vacuum): 10 h on 32 vCPUs (AMD EPYC).", "Together these used 643 vCPU-hours.", "These runs were for 9 cuts of its faces together."]}}